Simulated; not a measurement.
{"formula": "Zr(AsO4)F", "space_group": "C2/m", "property": "Bader charges", "method": {"name": "r²SCAN, with Bader's analysis of the density", "program": "our DFT code", "known_error": "In our tests on over 100 crystals, our DFT code's and VASP's mean charges of an element differed by 0.01 e in the median, and by about 0.3 e at most, in perchlorates, where our DFT code's match a calculation with all the electrons."}, "notes": ["Sites are numbered by element in the order of the structure's list, and are given only where an element's atoms differ by 0.05 e or more.", "A Bader charge is not an oxidation state: in a salt it's usually smaller, and in an alloy it also counts how the atoms share the space.", "Our own script averages the atoms' charges, and gives any maximum of the density on a bond between two like atoms of a non-metal or metalloid to those atoms.", "The remaining notes are on the crystal's structure and ground state.", "The gap in r²SCAN is typically 20 to 30% too narrow, by our tests."], "values": {"mean_charges_e": {"Zr": 2.82, "As": 2.92, "O": -1.25, "F": -0.75}, "charges_of_unlike_sites_e": {"O1": -1.21, "O2": -1.24, "O3": -1.27}, "mean_basin_volumes_Å3": {"Zr": 9.6, "As": 7.7, "O": 14.5, "F": 13.7}}, "structure": {"cell": {"a": 8.833, "b": 6.705, "c": 6.443, "beta": 107.53}, "sites": [["Zr", "4i", 0.2155, 0, 0.1188], ["As", "4i", 0.3501, 0, 0.7072], ["O", "4i", 0.231, 0, 0.4547], ["O", "4i", 0.4574, 0, 0.2646], ["O", "8j", 0.1956, 0.3145, 0.1406], ["F", "4i", 0.0247, 0, 0.8334]], "relaxed_in": "r²SCAN", "starting_structure": "a calculated one from the Alexandria database"}, "ground_state": {"method": "r²SCAN", "program": "our DFT code", "energy_above_hull_meV_per_atom": 0, "magnetic_order": "none"}, "notes_on_the_results": {"notes": ["The basins leave out 2% of the cell, where the density is under 0.001 electrons per bohr³."]}, "run_times": {"this_property": ["Our DFT code, r²SCAN single point with Bader charges (14 atoms, 243 k-points): 8 s on 16 vCPUs (AMD EPYC)."]}}